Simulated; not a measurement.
{"formula": "Cs2MnPdBr6", "space_group": "Fm-3m", "property": "refractive index and optical absorption", "method": {"name": "r²SCAN+U+rVV10 by independent particles, moved to HSE06's gap, without excitons, local fields, phonons or spin–orbit coupling", "program": "dft", "known_error": "We have no test on magnets, and in our tests on 54 other crystals with direct gaps over 1.2 eV, it missed the refractive index measured below the gap by 3% on average."}, "notes": ["In a magnet one shift for all transitions is crude, and those within an ion's own shell, which colour many such crystals, are missing.", "HSE06 can hold up moments and open a false gap in a compound that is really a metal, as many with one d electron or a mixed valence are.", "The onsets share the error of HSE06's gap. In our tests on 44 magnetic insulators of 3d metals, HSE06 missed the measured gap, mostly an edge of absorption, by 0.7 eV on average, and was usually too wide.", "The remaining notes are on the crystal's structure and ground state.", "r²SCAN+U+rVV10 can choose the wrong magnetic order, or give one to a crystal that really has none."], "caution": "Some of these results are doubtful; see the notes after them.", "values": {"refractive_index_at_long_wavelengths": 2.3, "electronic_permittivity": 5.3, "refractive_index_at_589_nm": 3.76, "abbe_number": null, "onset_of_direct_absorption_at_1_per_μm_eV": 1.86, "onset_above_band_gap_eV": 0.83, "onset_of_direct_absorption_at_10_per_μm_eV": 2.04, "direct_absorption_at_589_nm_per_μm": 21, "efficiency_of_an_ideal_solar_cell_0.5_μm_thick_by_direct_absorption_percent": 13.1}, "structure": {"cell": {"a": 10.632}, "sites": [["Cs", "8c", 0.25, 0.25, 0.25], ["Mn", "4a", 0, 0, 0], ["Pd", "4b", 0.5, 0.5, 0.5], ["Br", "24e", 0.2492, 0, 0]], "relaxed_in": "r²SCAN+U+rVV10 (U = 1.7 eV on Mn)", "starting_structure": "a calculated one from the Open Quantum Materials Database"}, "ground_state": {"method": "r²SCAN+U+rVV10", "program": "dft", "energy_above_hull_meV_per_atom": 45, "magnetic_order": "ferrimagnetic"}, "notes_on_the_results": {"notes": ["Every transition is moved up by 0.69 eV, which makes the least direct gap 1.41 eV, as in HSE06. The band gap in HSE06 is 1.03 eV, and without a phonon or the flip of a spin nothing is absorbed between the two.", "The transition across r²SCAN+U+rVV10's least direct gap, at X, is forbidden or nearly so: its Kane energy 2|p|²/m is under 0.01 eV. The first transition at that point whose mean Kane energy is 1 eV or more lies 0.61 eV higher.", "Direct absorption that is under 1 per μm, but can still matter in a thick piece, begins at the least direct gap of 1.41 eV.", "Up to 8 eV, the mean ε₂, smoothed by 0.1 eV, has peaks of 8.8 at 2.2 eV, 2.5 at 5.0 eV and 2.4 at 5.6 eV.", "Light of 589 nm lies above the direct gap, so the index there is the real part of a complex one, which we haven't tested and which can change fast with the wavelength. The index doesn't rise from 656 nm to 486, where it is 3.04 and 1.76, so it has no Abbe number.", "Sunlight (AM1.5G) offers 46.6 mA/cm² above the band gap of 1.03 eV, of which a film 500 nm thick on a mirror, with no reflection at its front, absorbs 19.8 by direct transitions. With only the radiative loss of a perfect absorber with that gap, a film's efficiency would be 13.1%.", "The remaining notes are on the crystal's structure and ground state.", "The crystal has moments on Pd, which has no U, and in our tests on such compounds so narrow a gap in r²SCAN+U+rVV10 was typically a seventh of HSE06's."]}, "run_times": {"this_property": ["HSE06 single point with band energies (10 atoms, 3×3×3 k-mesh, bands at 3 k-points, spin-polarised): 12 s on 16 vCPUs (AMD EPYC).", "r²SCAN+U+rVV10 single point with independent-particle optics (10 atoms, 5×5×5 k-mesh, 111 bands, k·p interpolation between the k-points, spin-polarised): 77 s on 4 vCPUs (Intel Xeon).", "r²SCAN+U+rVV10 single point with independent-particle optics (10 atoms, 5×5×5 k-mesh, 1 k-point for the optics, 27 empty bands, spin-polarised): 68 s on 4 vCPUs (Intel Xeon).", "Together these used 13 vCPU-minutes."]}}